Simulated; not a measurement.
{"material": "Cmcm YSi(010) on I4/mmm VNi₃(112)", "family": "joints between two conductors", "design": {"substrate": "VNi3", "film": "YSi", "fit": 1}, "method": "One abrupt interface between two stoichiometric slabs in vacuum, at 0 K, with the film strained to the substrate. Indices are on the axes of each space group's standard setting. Each crystal was relaxed beforehand in r²SCAN+rVV10 in VASP. The learned potential PET-MAD ranked its faces and endings, and with D3 chose the arrangement, and but for magnetic metals and some other magnets set the film's thinning and inner displacements and each slab's far face, which DFT holds as they are. r²SCAN+rVV10 in our DFT code (PAW, 480 eV, dipole correction) relaxed up to 6 Å on each side of the interface, and the same atoms of each slab alone, for up to three pairs of endings. The values are those of the pair with the highest work of separation less the cost of its two cuts, which is the potential's less what the bare slabs gain in DFT.", "check_against_measurements": {"summary": "The works were compared with published values for 30 pairs. The 6 pairs of solid elements, whose values rest on estimated surface energies, were 0.27 J/m² off (root mean square), but the 24 of a metal on a carbide, nitride or boride, mostly measured as liquid drops and then raised by 28% (the median by which the solid metals' calculated surface energies exceed their liquids' measured surface tensions), were 1.3 J/m² too high on average, and their differences hardly beat predicting none (1.15 against 1.26 J/m²). The work functions of 41 faces, nearly all of elements, were 0.31 eV off, and 0.11 eV too low on average. Works between other compounds, and the distance, are unchecked. About a fifth of the library was added after this comparison: most of its magnets, ordered alloys and semimetals, every crystal of over 24 atoms, and those with Pr, Nd or a noble gas.", "properties": {"work of separation": {"bar": "missed, with an error in a change of 1.18 J/m², against a bar of 0.45 and 1.44 for predicting no change", "least_change_taken_as_resolved": "1.45 J/m²"}, "contact potential": {"bar": "missed, with an error in a change of 0.41 eV, against a bar of 0.30 and 0.82 for predicting no change", "least_change_taken_as_resolved": "0.45 eV"}}}, "warnings": ["Nothing tests how far the two crystals would react in time, or whether this interface could be grown. Other faces, endings or oxygen contents can give very different values."], "substrate": {"formula": "VNi3", "space_group": "I4/mmm", "lattice_lengths_A": [3.484, 3.484, 7.109], "face": "(112)", "cells_in_the_ending": 1, "outer_planes_before_relaxing": "VNi₃, VNi₃ at 2.0 Å", "on_the_relaxed_bare_face": "each element's outermost atom lies at a depth of 0.0 Å for Ni and 0.1 Å for V", "bare_work_function_eV": 5.17}, "film": {"formula": "YSi", "space_group": "Cmcm", "lattice_lengths_A": [4.276, 10.526, 3.837], "face": "(010)", "cells_in_the_ending": 1, "outer_planes_before_relaxing": "Y, Si at 0.7 Å, Si at 2.3 Å, Y at 3.0 Å", "on_the_relaxed_bare_face": "each element's outermost atom lies at a depth of 0.0 Å for Y and 0.6 Å for Si", "note": "The lattice lengths are the unstrained crystal's, and the bare levels the strained film's.", "bare_work_function_eV": 2.5}, "fit": "4 cells of YSi(010) on 3 of VNi₃(112), with [100] along [11-1], in 63.9 Å² and 120 atoms; the film is strained by +1.1% and −3.7% in the plane and +0.4% along its normal", "values": {"work_of_separation_J_per_m2": 2.98, "shortest_distance_across_A": 2.37, "contact_potential_eV": -2.66}, "standard_errors": {}, "definitions": {"work_of_separation_J_per_m2": "The energy to part the interface into two relaxed slabs, with the film still strained.", "shortest_distance_across_A": "The shortest distance between an atom of the substrate and one of the film.", "contact_potential_eV": "The film's work function less the substrate's, on the bare faces that join."}, "search": ["the learned potential PET-MAD, with D3's dispersion, relaxed 32 placings, and has a work of separation of 3.30 J/m² for this one", "VNi₃ ends, before relaxing and in one cell of its face, in VNi₃, VNi₃ at 2.0 Å", "YSi ends, before relaxing and in one cell of its face, in Y, Si at 0.7 Å, Si at 2.3 Å, Y at 3.0 Å"], "other_endings": [], "bonding": "shortest distance across 2.37 Å (Si–Ni, the film's atom first); contacts within 1.17 times their covalent radii and 0.7 Å of both atoms' shortest: Si–Ni 1.6 per nm² at 2.37 Å, Y–Ni 18.8 per nm² at 2.52–3.16 Å, Si–V 1.6 per nm² at 2.76 Å, Y–V 3.1 per nm² at 3.20 Å", "structure": {"cell_A": [[4.325, 0.0, 0.0], [0.0, 14.781, 0.0], [0.0, 0.0, 40.32]], "symbols": "V Ni Ni Ni V Ni Ni Ni V Ni Ni Ni V Ni Ni Ni V Ni Ni Ni V Ni Ni Ni V Ni Ni Ni V Ni Ni Ni V Ni Ni Ni V Ni Ni Ni V Ni Ni Ni V Ni Ni Ni V Ni Ni Ni V Ni Ni Ni V Ni Ni Ni V Ni Ni Ni V Ni Ni Ni V Ni Ni Ni Y Si Si Y Y Si Si Y Y Si Si Y Y Si Si Y Y Si Si Y Y Si Si Y Y Si Si Y Y Si Si Y Y Si Si Y Y Si Si Y Y Si Si Y Y Si Si Y", "substrate_atoms": 72, "positions_from_the_learned_potential_A": [[1.66, 2.46, 7.34], [1.64, 0.0, 7.26], [3.8, 1.22, 7.28], [3.8, 3.71, 7.28], [3.04, 14.78, 9.23], [3.06, 2.46, 9.26], [0.9, 3.69, 9.29], [0.9, 1.24, 9.29], [0.14, 2.46, 11.31], [0.13, 0.0, 11.29], [2.3, 1.23, 11.28], [2.3, 3.69, 11.28], [1.51, 14.78, 13.3], [1.52, 2.46, 13.31], [3.68, 3.69, 13.29], [3.69, 1.23, 13.3], [2.95, 2.45, 15.34], [2.94, 0.0, 15.32], [0.76, 1.23, 15.34], [0.73, 3.7, 15.31], [4.31, 0.03, 17.33], [0.01, 2.47, 17.46], [2.18, 3.73, 17.15], [2.16, 1.22, 17.32], [1.66, 7.39, 7.34], [1.64, 4.93, 7.26], [3.8, 6.14, 7.28], [3.8, 8.64, 7.28], [3.04, 4.93, 9.23], [3.06, 7.39, 9.26], [0.9, 8.61, 9.29], [0.9, 6.16, 9.29], [0.14, 7.39, 11.31], [0.13, 4.93, 11.29], [2.3, 6.16, 11.28], [2.3, 8.62, 11.28], [1.51, 4.93, 13.29], [1.52, 7.4, 13.31], [3.69, 8.63, 13.3], [3.68, 6.17, 13.29], [2.95, 7.4, 15.33], [2.94, 4.93, 15.25], [0.73, 6.15, 15.31], [0.76, 8.62, 15.34], [4.31, 4.93, 17.49], [0.01, 7.38, 17.45], [2.16, 8.64, 17.32], [2.17, 6.13, 17.16], [1.66, 12.32, 7.34], [1.64, 9.85, 7.26], [3.8, 11.07, 7.28], [3.8, 13.57, 7.28], [3.04, 9.85, 9.23], [3.06, 12.32, 9.26], [0.9, 13.54, 9.29], [0.9, 11.09, 9.29], [0.14, 12.32, 11.31], [0.13, 9.86, 11.29], [2.3, 11.08, 11.28], [2.3, 13.55, 11.28], [1.51, 9.86, 13.3], [1.53, 12.32, 13.31], [3.68, 13.55, 13.3], [3.68, 11.09, 13.3], [2.99, 12.32, 15.32], [2.94, 9.85, 15.32], [0.75, 11.09, 15.32], [0.75, 13.55, 15.32], [4.31, 9.82, 17.34], [0.01, 12.33, 18.03], [2.18, 13.51, 17.2], [2.18, 11.13, 17.2], [2.21, 4.95, 33.06], [0.05, 3.1, 32.44], [0.05, 4.95, 30.85], [2.21, 3.1, 30.15], [0.05, 4.95, 27.86], [2.21, 3.1, 27.17], [2.21, 4.95, 25.57], [0.04, 3.1, 24.88], [2.21, 4.95, 22.56], [0.05, 3.1, 21.86], [0.06, 4.95, 20.28], [2.22, 3.05, 19.58], [2.21, 8.65, 33.06], [0.05, 6.8, 32.44], [0.05, 8.65, 30.85], [2.21, 6.8, 30.15], [0.05, 8.64, 27.86], [2.21, 6.8, 27.17], [2.21, 8.64, 25.57], [0.04, 6.8, 24.88], [2.21, 8.64, 22.57], [0.05, 6.81, 21.85], [0.05, 8.7, 20.25], [2.22, 6.85, 19.58], [2.21, 12.34, 33.06], [0.05, 10.49, 32.44], [0.05, 12.34, 30.85], [2.21, 10.49, 30.15], [0.05, 12.34, 27.86], [2.21, 10.49, 27.17], [2.21, 12.34, 25.57], [0.04, 10.49, 24.88], [2.21, 12.34, 22.62], [0.04, 10.48, 21.94], [0.04, 12.34, 20.39], [2.21, 10.55, 19.68], [2.21, 1.26, 33.06], [0.05, 14.19, 32.44], [0.05, 1.25, 30.85], [2.21, 14.19, 30.15], [0.05, 1.25, 27.86], [2.21, 14.19, 27.17], [2.21, 1.25, 25.57], [0.04, 14.19, 24.88], [2.21, 1.27, 22.57], [0.05, 14.2, 21.93], [0.05, 1.21, 20.25], [2.21, 14.13, 19.68]], "relaxed_positions_A": [[1.66, 2.46, 7.34], [1.64, 0.0, 7.26], [3.8, 1.22, 7.28], [3.8, 3.71, 7.28], [3.04, 14.78, 9.23], [3.06, 2.46, 9.26], [0.9, 3.69, 9.29], [0.9, 1.24, 9.29], [0.14, 2.46, 11.31], [0.13, 0.0, 11.29], [2.3, 1.23, 11.28], [2.3, 3.69, 11.28], [1.52, 14.78, 13.3], [1.53, 2.46, 13.32], [3.69, 3.69, 13.29], [3.7, 1.22, 13.3], [2.97, 2.46, 15.36], [2.94, 0.01, 15.32], [0.77, 1.23, 15.35], [0.74, 3.71, 15.32], [4.32, 0.02, 17.37], [0.02, 2.47, 17.45], [2.19, 3.73, 17.18], [2.18, 1.22, 17.34], [1.66, 7.39, 7.34], [1.64, 4.93, 7.26], [3.8, 6.14, 7.28], [3.8, 8.64, 7.28], [3.04, 4.93, 9.23], [3.06, 7.39, 9.26], [0.9, 8.61, 9.29], [0.9, 6.16, 9.29], [0.14, 7.39, 11.31], [0.13, 4.93, 11.29], [2.3, 6.16, 11.28], [2.3, 8.62, 11.28], [1.52, 4.93, 13.3], [1.53, 7.4, 13.31], [3.7, 8.63, 13.3], [3.69, 6.17, 13.29], [2.96, 7.4, 15.36], [2.95, 4.93, 15.25], [0.74, 6.15, 15.32], [0.77, 8.63, 15.35], [4.31, 4.93, 17.52], [0.02, 7.39, 17.43], [2.18, 8.64, 17.33], [2.19, 6.12, 17.18], [1.66, 12.32, 7.34], [1.64, 9.85, 7.26], [3.8, 11.07, 7.28], [3.8, 13.57, 7.28], [3.04, 9.85, 9.23], [3.06, 12.32, 9.26], [0.9, 13.54, 9.29], [0.9, 11.09, 9.29], [0.14, 12.32, 11.31], [0.13, 9.86, 11.29], [2.3, 11.08, 11.28], [2.3, 13.55, 11.28], [1.52, 9.86, 13.31], [1.53, 12.32, 13.32], [3.69, 13.55, 13.31], [3.69, 11.09, 13.31], [3.0, 12.32, 15.35], [2.94, 9.85, 15.32], [0.75, 11.08, 15.35], [0.75, 13.55, 15.34], [4.32, 9.83, 17.38], [0.03, 12.32, 18.0], [2.2, 13.51, 17.22], [2.2, 11.12, 17.22], [2.24, 4.95, 33.07], [0.08, 3.1, 32.45], [0.08, 4.95, 30.86], [2.24, 3.1, 30.16], [0.08, 4.95, 27.87], [2.24, 3.1, 27.18], [2.24, 4.95, 25.58], [0.08, 3.1, 24.89], [2.24, 4.95, 22.57], [0.08, 3.1, 21.87], [0.08, 4.95, 20.28], [2.25, 3.07, 19.61], [2.24, 8.65, 33.07], [0.08, 6.8, 32.45], [0.08, 8.65, 30.86], [2.24, 6.8, 30.16], [0.08, 8.65, 27.87], [2.24, 6.8, 27.18], [2.24, 8.64, 25.58], [0.08, 6.8, 24.89], [2.24, 8.64, 22.57], [0.08, 6.8, 21.87], [0.08, 8.71, 20.28], [2.25, 6.84, 19.6], [2.24, 12.34, 33.07], [0.08, 10.5, 32.45], [0.08, 12.34, 30.86], [2.24, 10.49, 30.16], [0.08, 12.34, 27.87], [2.24, 10.49, 27.18], [2.24, 12.34, 25.58], [0.08, 10.49, 24.89], [2.24, 12.34, 22.61], [0.08, 10.48, 21.95], [0.07, 12.34, 20.37], [2.24, 10.54, 19.7], [2.24, 1.26, 33.07], [0.08, 14.19, 32.45], [0.08, 1.26, 30.86], [2.24, 14.19, 30.16], [0.08, 1.25, 27.87], [2.24, 14.19, 27.18], [2.24, 1.25, 25.58], [0.08, 14.19, 24.89], [2.24, 1.26, 22.57], [0.08, 14.2, 21.95], [0.08, 1.19, 20.28], [2.24, 14.14, 19.7]], "largest_force_eV_per_A": 0.02}, "run_times": ["structure search with the learned potential PET-MAD and D3 (120 atoms): 174 s on 16 vCPUs (AMD EPYC).", "r²SCAN+rVV10 relaxation of a slab in our DFT code, 2 runs (72 to 120 atoms): 76 to 350 s each on 16 vCPUs (AMD EPYC).", "r²SCAN+rVV10 single point of a slab in our DFT code, 2 runs (72 to 120 atoms): 101 to 212 s each on 16 vCPUs (AMD EPYC).", "r²SCAN+rVV10 relaxation of a slab in our DFT code (48 atoms): 71 s on 16 vCPUs (AMD EPYC).", "r²SCAN+rVV10 single point of a slab in our DFT code (48 atoms): 108 s on 16 vCPUs (AMD EPYC)."]}